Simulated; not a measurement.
{"formula": "AgGaSiS4", "space_group": "I-4", "property": "point defect", "of": {"defect": "Sr on Ag's site"}, "method": {"name": "HSE06 supercell at one k-point, with the atoms held where r²SCAN left them after a search in PBEsol, and corrected for its size", "program": "VASP 6.6.1, with our DFT code for the band gap and the permittivities, and pydefect 0.10.1 for the correction"}, "notes": ["Charges from +1 to −3 were calculated, in a supercell of 56 atoms whose images lie 11.5 Å apart. There, at one mean-value k-point, away from Γ, VASP relaxed 18 defect structures with PBEsol, and then, with r²SCAN, the best at each charge that the defect held. A relaxation stops, often at its first step in the second functional, once it is predicted to gain under 4 meV more in the first or 8 meV in the second, and that gain is counted. One that runs out of steps may have up to 50 meV left. The size correction (after Kumagai and Oba) uses a static permittivity of 8.1 to 8.2 by axis.", "VASP then ran HSE06 on six of the defect's structures and on the perfect cell, with the atoms held. Those are the states that were stable in r²SCAN or might become so, and the hybrid hasn't tested any other charge. The valence-band top is the perfect cell's highest level, moved by r²SCAN's step from its k-point to the true top, and the gap of 3.6 eV is HSE06's by our DFT code.", "This Sr has its usual valence at a charge of +1, so at −1 and −3 the last electrons may be trapped on the host's atoms beside it. Only the nearest neighbours are listed, so longer bonds may be left out.", "The remaining notes are on the crystal's structure and ground state.", "r²SCAN puts Cu's and Ag's filled d levels too high, so such a compound's gap is typically 0.6 to 1.1 eV too narrow, and can close."], "caution": "Some of these results are doubtful; see the notes after them.", "structure": {"cell": {"a": 5.735, "c": 9.425}, "sites": [["Ag", "2a", 0, 0, 0], ["Ga", "2b", 0, 0, 0.5], ["Si", "2c", 0, 0.5, 0.25], ["S", "8g", 0.2093, 0.253, 0.3617]], "relaxed_in": "r²SCAN", "starting_structure": "a calculated one from the Alexandria database"}, "values": {"host_band_gap_eV": 3.56, "stable_charges": [1, -1, -3], "further_charges_may_be_stable": true, "transition_levels": [{"charges": "+1/-1", "above_valence_band_eV": 2.98, "below_conduction_band_eV": 0.58}, {"charges": "-1/-3", "above_valence_band_eV": 3.28, "below_conduction_band_eV": 0.28}]}, "ground_state": {"method": "r²SCAN", "program": "our DFT code", "energy_above_hull_meV_per_atom": 0, "magnetic_order": "none"}, "notes_on_the_results": {"notes": ["As the Fermi level rises through the gap, the defect's charge goes from +1 to −1, then −3. (+1/−1) lies 2.98 eV above the valence-band top and 0.58 eV below the conduction-band bottom. It takes more than one electron at once (negative U), and there the charge 0 lies 0.26 eV higher. (−1/−3) lies 3.28 eV above the valence-band top and 0.28 eV below the conduction-band bottom. It takes more than one electron at once, but there the charge −2 lies 0.09 eV higher, so near that a negative U isn't shown.", "Counting from the valence-band top, the study from r²SCAN's energies, in the same gap, has (+1/−1) at 2.91 eV; (−1/−3) at 3.24 eV.", "At a charge of +1, it has 4 S at 2.79 Å, where Ag had 4 S at 2.55 Å. At a charge of −1, it has 5 S at 2.73 to 3.33 Å, where Ag had 4 S at 2.55 Å, and lies 0.4 Å off the site, and one Ga atom has moved 1.0 Å away from the defect's site. At a charge of −3, it has 5 S at 2.74 to 3.09 Å and 1 Ga at 3.19 Å, where Ag had 4 S at 2.55 Å, and lies 0.7 Å off the site, and one Ga atom has moved 1.7 Å away from the defect's site.", "At a charge of −1, −2 and −3 at least one starting structure didn't settle, or rearranged the whole cell, and is left out. That near the conduction-band bottom, and at so high a charge, (−1/−3) may not lie in the gap at all, given the error of the correction for the cell's size.", "HSE06 often makes so wide a gap too narrow, by a few tenths of an eV or, in the widest, by over 2 eV, so levels may lie further from one edge or both than is given, and one just inside the true gap may be missed."], "on_the_method": {"known_error": "Twenty donors' levels were 0.13 eV from measured ones on average, but the eight deeper than 0.1 eV were 0.3 off and the worst 1.2."}}, "run_times": {"this_property": ["Our DFT code, r²SCAN single point (7 atoms, 4×4×4 k-mesh): 6 s on 4 vCPUs (AMD EPYC).", "Our DFT code, HSE06 single point with band energies (7 atoms, 4×4×4 k-mesh, bands at 3 k-points): 27 s on 16 vCPUs (AMD EPYC).", "Our DFT code, r²SCAN single point with band energies (7 atoms, 5×5×5 k-mesh, bands at 4 k-points): 7 s on 4 vCPUs (AMD EPYC).", "Our DFT code, r²SCAN DFPT Γ-point phonons, permittivity and Born charges with their ground state (7 atoms, 4×4×4 k-mesh, further k-points of its own for the field's response): 15 s on 16 vCPUs (AMD EPYC).", "pydefect, finite-size charge corrections, 27 runs: 2 s each on 4 vCPUs (Intel Xeon), summing to 54 s.", "Its runs, timed or not, include those on the perfect crystal, and the semilocal search for the defect's structures."]}}